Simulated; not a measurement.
{"step": "CH3NH2* → CH3* + NH2*", "face": "Mo(110)", "about": "Part of a network of reactions for the thermal atomic layer deposition of Mo on itself. The slab was cut from the crystal at rev-vdW-DF2's lattice (a = 3.149 Å), and is 6.7 Å thick, with its lowest 50% of atoms held. In rev-vdW-DF2's tests of this slab with Cl, CO and an adatom, a finer k-mesh than the energies' moved an energy of adsorption by up to 0.03 eV (1.5%), a wider cell (where the site was the same) by 0.02 eV (0.8%), and more held layers by 0.02 eV (0.9%), where the percentages are of those energies' mean size. ", "method": "Plane-wave PAW DFT in our DFT code. rev-vdW-DF2 made the structures and vibrations, from starts that learned potentials proposed, and r²SCAN+rVV10, optB88-vdW and RPBE are single points on those structures. optB88-vdW is close kin to rev-vdW-DF2, so their agreement shows little, and RPBE has no dispersion, so it binds large fragments too weakly. A star marks what is adsorbed. Each fragment is alone in its cell on a clean face, where a film that grows is crowded and rough. Energies are electronic, with no zero-point energy unless they say so. The slab is Mo64, with its lowest 32 atoms held, in a cell of 1.12 nm² by 25 Å, with a dipole correction. Its k-mesh is 2×2 shifted for structures and 3×3 for energies, which are extrapolated from a Gaussian smearing of 0.2 eV. Each energy had a search for lower electronic states. rev-vdW-DF2's also tested for a magnet, and the other methods have spin only where it found one. Wavenumbers are with the slab held still, so by the reduced mass the stretch of a bond to one of its atoms is too low, by up to about half where that atom is much the lighter. Reactants and products are each at their lowest found, and apart, from runs that aren't among those timed here. Free molecules and solids were relaxed in rev-vdW-DF2 too, in cells and meshes of their own, and each method has one cutoff for them and the slab. Atoms count as bonded within 1.22 times the sum of their covalent radii plus 0.1 Å, and hollows of different stacking aren't told apart.", "search": "The learned potential PET-MAD began 36 scans and 80 guesses with the bonds half made, and refined the lowest. Another learned potential climbed from 32 copies of the lowest tops. DFT tried 2 of the lowest paths, and a lower one may exist. Moves between sites and conformers are taken to be faster than the step. One calculator jumped between all these structures, which is the likely cause of any warning on its trajectory's energy.", "known_errors": ["Against 15 barriers of small molecules on Ru, Rh, Ir and NiAl, derived from measurements (three are those of functionals that match molecular beams, one of them RPBE), the mean absolute error was 0.41 eV (46% of the mean size) in rev-vdW-DF2, 0.50 (55%) in r²SCAN+rVV10, 0.35 (39%) in optB88-vdW and 0.16 (18%) in RPBE. On average rev-vdW-DF2 put the 7 from the gas 0.56 eV (77%) too low, the 5 splittings on the surface 0.29 eV (31%) too low and the 3 recombinations 0.28 eV (22%) too high. In rev-vdW-DF2, 29 differences between them of over 0.2 eV (0.87 on average) were 58% off, and 86% had the right sign. So rev-vdW-DF2 missed our pass mark (0.2 eV and 25%, with differences under 50% off and 85% right in sign). RPBE met it. Trends between faces are barely tested. No measured case had a halogen, a precursor or a large ligand, or was on Mo or a silicide.", "A random 162 steps were searched again on PET-MAD alone, about three times as hard and from another seed. In rev-vdW-DF2 its top was over 0.1 eV lower (about 14% of a typical barrier) in 24, and that much higher in 11. Only 10 of the lower ones were converged saddles that lead to the products, and those were at most 0.5 eV lower.", "As a test of the program alone, VASP made r²SCAN+rVV10 single points on the same structures for 1099 steps of smaller fragments without spin. Its barriers differed from our DFT code's by a mean 0.004 eV (0.6% of their mean size), and by at most 0.03."], "outcome": "On the lowest proposed path DFT couldn't converge this step's saddle, so the barrier is only an estimate, which may be too high or too low. The top is no stationary point: DFT relaxed it with its reacting coordinates held where PET-MAD's path was highest, and with springs on any other bond within the adsorbate that was about to part. ", "reaction_energy_eV": {"rev-vdW-DF2": -1.22, "r²SCAN+rVV10": -1.36, "optB88-vdW": -1.15, "RPBE": -0.91, "range": "0.45 eV, 39% of their mean size (0.21 eV without RPBE)", "signs": "agree"}, "in_rev-vdW-DF2": {"apart": {"CH3NH2*": "N to 1 Mo", "CH3*": "C to 3 Mo", "NH2*": "N to 2 Mo"}, "at_the_top": {"bonds_to_the_slab_Å": {"C1–Mo(s)": [2.12], "H3–Mo(s)": [1.95], "N5–Mo(s)": [2.13, 2.29]}, "own_bonds_Å": {"C1–H2": 1.1, "C1–H3": 1.27, "C1–H4": 1.1, "N5–H6": 1.02, "N5–H7": 1.02}, "bader_charge_e": -0.74, "bader_charges_e": {"C1": -0.21, "H2": 0.02, "H3": -0.18, "H4": 0.01, "N5": -1.09, "H6": 0.36, "H7": 0.36}, "work_function_eV": {"clean": 4.84, "with_it": 4.33}, "d_band_centre_of_the_bonded_atoms_when_clean_eV": -0.21, "largest_move_of_a_slab_atom_Å": 0.14, "wavenumbers_cm-1": "442i 189i 117 194 443 488 502 618 724 781 814 981 1281 1296 1303 1492 1628 2914 2988 3327 3416", "structure_Å": "C1 0.00 0.00 2.00; H2 -0.88 -0.25 2.62; H3 0.42 -1.20 1.95; H4 0.83 0.35 2.63; N5 -0.68 1.77 1.82; H6 -1.52 1.69 2.40; H7 0.06 2.20 2.37; Mo(s) -0.32 0.68 0.02; Mo(s) 0.60 -1.86 0.12; Mo(s) -1.27 3.20 0.13"}}, "notes": ["No barrier was sought between the gas and its adsorbed state."], "run_times": ["a search for a fragment's poses with the learned potential PET-MAD (71 atoms): 87 s on 16 vCPUs (AMD EPYC).", "a search for a step's saddles with the learned potential PET-MAD (71 atoms): 1,600 s on 16 vCPUs (AMD EPYC).", "rev-vdW-DF2 search for a saddle and its ends in our DFT code, with the learned potential PET-MAD choosing the steps, 2 runs (71 atoms): 453 to 2,861 s each on 16 vCPUs (AMD EPYC).", "rev-vdW-DF2 relaxation of a slab in our DFT code (64 atoms): 29 s on 16 vCPUs (AMD EPYC).", "rev-vdW-DF2 single point on a slab in our DFT code, with a search for lower electronic states, 3 runs (64 to 71 atoms): 20 to 332 s each on 16 vCPUs (AMD EPYC).", "r²SCAN+rVV10 single point on a slab in our DFT code, with a search for lower electronic states, 2 runs (64 to 71 atoms): 152 to 166 s each on 16 vCPUs (AMD EPYC).", "optB88-vdW single point on a slab in our DFT code, with a search for lower electronic states, 2 runs (64 to 71 atoms): 41 to 49 s each on 16 vCPUs (AMD EPYC).", "RPBE single point on a slab in our DFT code, with a search for lower electronic states, 2 runs (64 to 71 atoms): 38 to 45 s each on 16 vCPUs (AMD EPYC).", "searches for saddles and their ends with a learned potential, and not DFT (71 atoms): 13 s on one shared H100.", "rev-vdW-DF2 force constants of an adsorbate by finite differences in our DFT code, 2 runs (71 atoms): 277 to 304 s each on 16 vCPUs (AMD EPYC)."]}